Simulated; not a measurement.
{"formula": "SrFe12O19", "space_group": "P6_3/mmc", "property": "the electronic and static permittivities, Born charges and optical vibrations at Γ", "method": {"name": "the dielectric response, starting from the crystal as relaxed in revPBE", "program": "our DFT code", "as_run": ["Our DFT code calculated the response to a field and the vibrations at Γ by perturbation theory in revPBE, for the relaxed crystal, in its magnetic order."], "in_general": "Perturbation theory gives the electronic permittivity and, except in most magnets, the Born charges. Where it can't take the ground state's functional, another stands in. Harmonic vibrations give the ions' part. Against measurements, r²SCAN's electronic permittivity was typically 5% off (HSE06's 2%), at worst 31% high or 66% low, and the top frequency 3%. Across 120 crystals, r²SCAN's static permittivity was typically 4% off below 20, and 21% above. Our DFT code gives the electrons' response and force constants. A repeat uses VASP. Our own scripts take slopes where runs give only forces or Berry phases, impose symmetry and sum rules, find the modes, and apply Gonze and Lee's formulas.", "caveats": ["In our tests r²SCAN's ε∞ was 7% above measurement in GaAs, but 29% in Cu₂O, whose band edge has d states.", "The ground state's runs didn't search the filling of the open d or f shell, so a state of lower energy, perhaps with a gap, may have been missed."]}, "notes": ["Our DFT code calculated the response to a field and the vibrations at Γ by perturbation theory in revPBE, for the relaxed crystal, in its magnetic order."], "caution": "Some of these results are doubtful; see the notes after them.", "structure": {"cell": {"a": 5.914, "c": 23.364}, "sites": [["Sr", "2c", "1/3", "2/3", 0.25], ["Fe", "2a", 0, 0, 0], ["Fe", "2b", 0, 0, 0.25], ["Fe", "4f", "1/3", "2/3", 0.526], ["Fe", "4f", "1/3", "2/3", 0.6905], ["Fe", "12k", 0.1693, 0.3386, 0.109], ["O", "4e", 0, 0, 0.1518], ["O", "4f", "1/3", "2/3", 0.0555], ["O", "6h", 0.8182, 0.6364, 0.25], ["O", "12k", 0.1589, 0.3178, 0.5521], ["O", "12k", 0.4984, 0.9968, 0.152]], "relaxed_in": "revPBE", "starting_structure": "a measured one from the Crystallography Open Database"}, "values": {"electronic_permittivity": null, "static_permittivity": null, "refractive_index": null, "birefringence": null, "lowest_optical_vibration_at_Γ_in_cm⁻¹": null, "highest_vibration_at_Γ_without_the_longitudinal_shift_in_cm⁻¹": null, "highest_vibration_at_Γ_with_the_longitudinal_shift_in_cm⁻¹": null}, "notes_on_the_results": {"notes": ["This tool's values are printed only as calculated, and are too unsure to count as results. In revPBE the gap is only 0.08 eV, under our limit of 0.1 eV, below which the response to a field may not be converged.", "Electronic permittivity ε∞, with the ions held: 18.08 in the plane of a and b and 14.04 along c, with a mean of 16.73. Well below the gap and above the vibrations, the mean gives a refractive index of 4.091, and the birefringence is 0.504, with the lower index for a field along c. In revPBE, whose gaps are usually too narrow, the least direct gap is only 0.40 eV, so the index and the figures that follow from it may be too large. In our tests r²SCAN's ε∞ was 7% above measurement in GaAs, but 29% in Cu₂O, whose band edge has d states.", "Born charges in e, as means over directions, with their range over an element's sites: Sr +2.75, Fe +3.14 to +5.03, O −3.24 to −2.30.", "The static permittivity is too unsure to count as a result. A vibration at Γ is imaginary, at 21i cm⁻¹, so in revPBE the crystal would distort, unless zero-point motion or heat holds it. The ions' response holds only at a minimum. Moving the atoms along the vibration at 21i cm⁻¹ would lower the space group to P-3m1. From the electrons and the real vibrations alone, the static permittivity would be 46.5 in the plane of a and b and 39.0 along c, with a mean of 44.0.", "Optical vibrations at Γ, without the longitudinal shift, run from 38i to 603 cm⁻¹, and number 189. Other imaginary ones lie at 21i cm⁻¹. The lowest one's kinetic energy is 90% Fe, and the highest one's 98% O. With the field that a long polar wave brings, the polar vibrations reach 580 cm⁻¹ at most, so the highest frequency is still the 603 of one that isn't polar.", "By site, the lowest vibration's kinetic energy is 88% Fe2."], "on_the_method": {"caveats": ["This tool's values are printed only as calculated, and are too unsure to count as results.", "In revPBE, whose gaps are usually too narrow, the least direct gap is only 0.40 eV, so the index and the figures that follow from it may be too large.", "The static permittivity is too unsure to count as a result. A vibration at Γ is imaginary, at 21i cm⁻¹, so in revPBE the crystal would distort, unless zero-point motion or heat holds it.", "Other imaginary ones lie at 21i cm⁻¹."]}}, "run_times": {"this_calculation": ["Our DFT code, revPBE DFPT Γ-point phonons, permittivity and Born charges with their ground state (64 atoms, 98 k-points, spin-polarised): 7.7 h on 32 vCPUs (AMD EPYC)."]}}